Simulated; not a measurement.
{"formula": "BaIn2(P2O7)2", "space_group": "C2/c", "property": "band gap", "method": {"name": "HSE06, without phonons or spin–orbit coupling, but for the values that name the coupling", "program": "dft"}, "notes": ["Coordinates of k are in the reciprocal axes of the conventional cell."], "values": {"band_gap_eV": 6.19, "gap_type": "indirect", "valence_top_at": "zone-boundary point k = (0, 1, 0)", "conduction_bottom_at": "Γ", "least_direct_gap_eV": 6.26, "least_direct_gap_at": "Γ", "band_gap_with_spin_orbit_eV": 6.19}, "structure": {"cell": {"a": 10.946, "b": 10.685, "c": 9.914, "beta": 103.54}, "sites": [["Ba", "4c", 0.25, 0.25, 0], ["In", "4a", 0, 0, 0], ["In", "4e", 0, 0.4462, 0.25], ["P", "8f", 0.0559, 0.309, 0.5605], ["P", "8f", 0.2245, 0.0449, 0.3002], ["O", "8f", 0.0158, 0.1785, 0.5941], ["O", "8f", 0.0373, 0.402, 0.9017], ["O", "8f", 0.0683, 0.3198, 0.4129], ["O", "8f", 0.1347, 0.0863, 0.1666], ["O", "8f", 0.1637, 0.0143, 0.418], ["O", "8f", 0.187, 0.4386, 0.2143], ["O", "8f", 0.1905, 0.3301, 0.6639]], "relaxed_in": "r²SCAN", "starting_structure": "a calculated one from the Materials Project"}, "ground_state": {"method": "r²SCAN", "program": "dft", "energy_above_hull_meV_per_atom": 0, "band_gap_eV": 5.02, "magnetic_order": "none"}, "notes_on_the_results": {"notes": ["Spin–orbit coupling doesn't change the gap in r²SCAN on this structure, and so is taken not to change HSE06's."], "on_the_method": {"known_error": "In our tests on 19 crystals other than halides to which it gave over 6 eV, HSE06 missed the measured gap, mostly an edge of absorption, by 0.65 eV on average, and was usually too narrow."}}, "run_times": {"this_property": ["HSE06 single point (42 atoms, 12 k-points): 24 s on 16 vCPUs (AMD EPYC).", "r²SCAN+SOC single point with band energies (42 atoms, 18 k-points, with a search for the band edges over many further k-points): 32 s on 16 vCPUs (AMD EPYC).", "Together these used 15 vCPU-minutes.", "Of these, the runs added for a study of the band edges with spin–orbit coupling (methods run: r²SCAN+SOC) used 8.5 vCPU-minutes.", "A calculation may also rest on runs that weren't added for it."]}}